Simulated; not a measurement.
{"formula": "CoGeTe", "space_group": "Pbca", "property": "point defect", "of": {"defect": "Te vacancy"}, "method": {"name": "DD-RSH-CAM supercell at one k-point, with the atoms held where r²SCAN left them after a search in PBEsol, and corrected for its size", "program": "VASP 6.6.1, with our DFT code for the band gap and the permittivities, and pydefect 0.10.1 for the correction", "known_error": "Seven anion vacancies' levels were 0.2 eV from measured ones on average."}, "notes": ["Charges from +2 to −2 were calculated, in a supercell of 96 atoms whose images lie 12.4 Å apart. There, at one mean-value k-point, away from Γ, VASP relaxed 14 defect structures with PBEsol, and then, with r²SCAN, the best at each charge that the defect held. A relaxation stops, often at its first step in the second functional, once it is predicted to gain under 4 meV more in the first or 8 meV in the second, and that gain is counted. One that runs out of steps may have up to 50 meV left. The size correction (after Kumagai and Oba) uses a static permittivity of 31 to 33 by axis, from our DFT code's perturbation theory with r²SCAN. That functional gives this crystal a direct gap of only 0.34 eV, so the permittivity is a rough one, from a coarse k-mesh that avoids the points of high symmetry.", "VASP then ran DD-RSH-CAM on three of the defect's structures and on the perfect cell, with the atoms held. Those are the states that were stable in r²SCAN or might become so, and the hybrid hasn't tested any other charge. The valence-band top is the perfect cell's highest level, moved by r²SCAN's step from its k-point to the true top, and the gap of 0.8 eV is DD-RSH-CAM's by our DFT code. These values leave out spin–orbit coupling, which hardly changes the ground state's gap. DD-RSH-CAM's share of exact exchange falls from 100% at short range to 4% at long range, which is the inverse of the crystal's electronic permittivity, and is half way between at 0.4 Å. Where a band edge is made of d levels whose shell isn't full, DD-RSH-CAM's gap can be far too wide: by 1 to 3 eV in the monoxides from MnO to NiO (Liu et al., 2020, J. Phys.: Condens. Matter 32, 015502). In our tests it is 0.7 eV too wide in TiO₂, whose shell is empty, and in LiCoO₂, whose cobalt has no moment, it is 6.5 eV where HSE06 gives 4.2."], "caution": "Some of these results are doubtful; see the notes after them.", "structure": {"cell": {"a": 6.168, "b": 6.208, "c": 11.128}, "sites": [["Co", "8c", 0, 0.1105, 0.1108], ["Ge", "8c", 0.1631, 0.2256, 0.9315], ["Te", "8c", 0.1184, 0.0093, 0.6755]], "relaxed_in": "r²SCAN", "starting_structure": "a calculated one from the Materials Project"}, "values": {"stable_charges": null, "transition_levels": null}, "ground_state": {"method": "r²SCAN", "program": "our DFT code", "energy_above_hull_meV_per_atom": 18, "magnetic_order": "none"}, "notes_on_the_results": {"notes": ["Those differ slightly, which adds to the error of any difference between the runs, and can by itself fail a check.", "Its levels in DD-RSH-CAM aren't settled, since not every run finished soundly.", "Counting from the valence-band top, the study from r²SCAN's energies, in HSE06's gap of 0.8 eV, has (+1/0) at 0.29 eV. That puts (+1/0) 0.51 eV below HSE06's conduction-band bottom.", "These further numbers aren't settled. DD-RSH-CAM has only a state at a charge of +2, and so no level.", "The remaining notes are on the crystal's structure and ground state.", "The ground state's band edges weren't searched for again with spin–orbit coupling, so its gap with that may be too wide.", "In r²SCAN, a gap as narrow as this crystal's is often half the real one, or less."]}, "run_times": {"this_property": ["Our DFT code, r²SCAN DFPT permittivity and Born charges with their ground state (24 atoms, 90 k-points, 324-point k-mesh for the density and further k-points of its own for the field's response): 3.8 min on 16 vCPUs (AMD EPYC).", "Our DFT code, RPA@r²SCAN dielectric matrix at one q-point with its ground state (24 atoms, 2 k-points, 1,778 empty bands, 150 eV screening cutoff): 97 s on 16 vCPUs (AMD EPYC).", "Our DFT code, DD-RSH-CAM single point, 2 runs (24 atoms, 54 k-points): 5.6 to 6.1 min each on 32 vCPUs (AMD EPYC).", "Our DFT code, DD-RSH-CAM's screened stand-in single point with band energies, 2 runs (24 atoms, 54 k-points): 7.7 min (bands at 4 k-points) and 11 min (bands at 5 k-points) on 32 vCPUs.", "Our DFT code, r²SCAN single point (24 atoms, 24 k-points): 14 s on 4 vCPUs (AMD EPYC).", "Our DFT code, HSE06 single point with band energies, 3 runs (24 atoms, 54 k-points): from 6.4 min (bands at 4 k-points) to 9.2 min (bands at 10 k-points) on 32 vCPUs (AMD EPYC), summing to 24 min.", "Our DFT code, HSE06 single point (24 atoms, 54 k-points): 3.9 min on 32 vCPUs (AMD EPYC).", "Our DFT code, r²SCAN single point with band energies (24 atoms, 75 k-points, bands at 4 k-points): 10 s on 16 vCPUs (AMD EPYC).", "Our DFT code, r²SCAN DFPT permittivity and Born charges with their ground state (24 atoms, 18 k-points): 14 min on 16 vCPUs (AMD EPYC).", "Our DFT code, r²SCAN DFPT Γ-point phonons with their ground state (24 atoms, 18 k-points): 1.7 h on 16 vCPUs (AMD EPYC).", "pydefect, finite-size charge corrections, 15 runs: 2 to 4 s each on 4 vCPUs, summing to 37 s.", "Its runs, timed or not, include those on the perfect crystal, and the semilocal search for the defect's structures."]}}